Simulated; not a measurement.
{"formula": "BaBr2", "space_group": "Pnma", "property": "effective masses", "method": {"name": "r²SCAN+rVV10 without spin–orbit coupling or phonons, as the bare bands' conductivity masses, averaged over each edge's carriers at 300 K", "program": "The DFT code and BoltzTraP2 26.3.1", "known_error": "In our tests against HSE06 with spin–orbit coupling, r²SCAN's mean masses were 8% off for the electrons of 12 semiconductors and 13% off for the holes of nine, which were mostly too light."}, "notes": ["A carrier's mass is the harmonic mean over directions.", "The distance to the next band is the least at one k-point, among the states within 0.1 eV of the edge.", "The remaining notes are on the crystal's structure and ground state.", "The gap of a halide in r²SCAN+rVV10 is typically 25 to 35% too narrow, by our tests."], "values": {"electron_mass_mₑ": 0.66, "electron_masses_by_direction_mₑ": {"along c": 0.62, "along a": 0.65, "along b": 0.71}, "electron_density_of_states_mass_mₑ": 0.65, "effective_density_of_conduction_states_at_300_K_per_cm3": 1.3e+19, "conduction_bottom_at": "Γ", "distance_to_the_next_conduction_band_eV": 0.46, "hole_mass_mₑ": 2.0, "hole_masses_by_direction_mₑ": {"along b": 1.6, "along a": 1.7, "along c": 3.9}, "hole_density_of_states_mass_mₑ": 5.0, "effective_density_of_valence_states_at_300_K_per_cm3": 2.8e+20, "valence_top_at": "Γ", "distance_to_the_next_valence_band_eV": 0.0}, "structure": {"cell": {"a": 8.229, "b": 4.934, "c": 9.921}, "sites": [["Ba", "4c", 0.2481, 0.25, 0.1198], ["Br", "4c", 0.0295, 0.25, 0.8294], ["Br", "4c", 0.1436, 0.25, 0.4313]], "relaxed_in": "r²SCAN+rVV10", "starting_structure": "a measured one from the Crystallography Open Database"}, "ground_state": {"method": "r²SCAN+rVV10", "program": "dft", "energy_above_hull_meV_per_atom": 0, "magnetic_order": "none"}, "run_times": {"this_property": ["r²SCAN+rVV10 single point with band energies, 6 runs (12 atoms, 24 k-points): from 10 s (bands at 36 k-points) to 30 s (bands at 320 k-points) on 16 vCPUs (AMD EPYC), summing to 1.7 min.", "BoltzTraP2, band interpolation and Boltzmann transport (12 atoms, 8 bands, 572 irreducible k-points): 12 s on 4 vCPUs (AMD EPYC).", "Together these used 28 vCPU-minutes."]}}